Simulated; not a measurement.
{"formula": "Sr2ScWO6", "space_group": "R-3", "property": "vacancy", "of": {"defect": "W vacancy", "charge": 0}, "method": {"name": "r²SCAN+U (U = 3 eV on W) supercell, relaxed in a fixed cell", "program": "dft", "known_error": ""}, "notes": ["Only the neutral defect was calculated, though in a crystal with a gap a charged one may cost less.", "The values leave out spin–orbit coupling.", "The remaining notes are on the crystal's structure and ground state.", "The gap in r²SCAN+U may be too narrow, but a U on Mo or W can also open a gap in a crystal that is really a metal.", "The magnetic orders were compared without spin–orbit coupling, which is strong on W, and can change which is lowest.", "r²SCAN+U can choose the wrong magnetic order, or give one to a crystal that really has none.", "A U can give moments to a compound with one d electron that really has none, as it does the metal SrVO₃, and VO₂, whose ions really pair.", "With a U, an order of the d orbitals can distort a crystal far more than it really does."], "caution": "Some of these results are doubtful; see the notes after them.", "values": {"formation_energy_with_its_atom_put_in_its_element_eV": null, "element_as": null, "change_of_net_moment_muB": null}, "structure": {"cell": {"a": 5.735, "c": 13.625}, "sites": [["Sr", "6c", 0, 0, 0.251], ["Sc", "3a", 0, 0, 0], ["W", "3b", 0, 0, 0.5], ["O", "18f", 0.0079, 0.4502, 0.2467]], "relaxed_in": "r²SCAN+U (U = 3 eV on W)", "starting_structure": "a calculated one, made by putting other elements into a structure from the Materials Project or the Crystallography Open Database and relaxing it with the learned potential PET-OMat"}, "ground_state": {"method": "r²SCAN+U", "program": "dft", "energy_above_hull_meV_per_atom": 0, "magnetic_order": "antiferromagnetic"}, "notes_on_the_results": {"notes": ["Those differ slightly, which adds to the error of any difference between the runs, and can by itself fail a check.", "Its energy isn't settled. It changes the moments of atoms over 5.6 Å away by up to 0.8 μB, so the supercell has left the crystal's magnetic state. It changes how the orbitals are filled over 5.6 Å away, so the supercell has left the crystal's state. In a supercell of 80 atoms that repeats every 11.2 Å, the calculation gave 3.36 eV for the vacancy, against W's fitted energy. The vacancy is set against the supercell relaxed without it, which lies 0.06 eV under the undistorted crystal. A lone vacancy's energy in this crystal may be very different, so nothing here counts as a value. A learned potential (PET-OMat) gave DFT its first guess. Five further starting structures for DFT had a new bond or two between the vacancy's anions, or one anion moved into the empty site. Those gave no clearly lower form.", "The remaining notes are on the crystal's structure and ground state.", "The crystal's relaxation began in space group I4/m with 10 atoms in the primitive cell, and didn't keep that symmetry.", "The lowest calculated mixture of competing phases rests on the fitted energy of W, with which that metal's compounds are usually off by 0.1 eV for each of its atoms, and seldom by over 0.3. Alloys and other metal-rich compounds of W are left out in r²SCAN+U, and one of them might lower the mixture."]}, "run_times": {"this_property": ["The learned potential PET-OMat, relaxations of a supercell with a vacancy (79 atoms, 1 defect position): 3.9 min on 16 vCPUs (AMD EPYC).", "r²SCAN+U relaxation in a fixed cell, 16 runs (79 atoms, 12 k-points, spin-polarised): from 2.4 min (10 steps) to 20 min (33 steps) on 16 vCPUs, summing to 2.7 h.", "r²SCAN+U relaxation in a fixed cell, with its SCF unconverged, 2 runs (12 k-points, spin-polarised): 9.2 min (79 atoms) and 11 min (80 atoms) on 16 vCPUs (AMD EPYC).", "r²SCAN+U relaxation in a fixed cell, 2 runs (12 k-points, spin-polarised): 87 min (79 atoms, 14 steps) and 2.1 h (80 atoms, 19 steps) on 32 vCPUs.", "r²SCAN+U relaxation in a fixed cell (79 atoms, 12 k-points, spin-polarised, 21 steps): 74 min on 16 vCPUs (AMD EPYC).", "r²SCAN+U single point, 7 runs (spin-polarised): from 13 s (20 atoms, 48 k-points) to 5.0 min (79 atoms, 48 k-points) on 16 vCPUs (AMD EPYC), summing to 18 min.", "Together these used 186 vCPU-hours.", "Its runs, timed or not, include those on the perfect crystal, but not any shared ones behind its element's energy."]}}